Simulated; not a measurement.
{"material": "amorphous Si₇₀N₃₀ at 2.581 g/cm³", "family": "covalent amorphous films", "design": {"base": "Si", "second": "N", "second_percent": 30, "third": null, "third_percent": 0, "fourth": null, "fourth_percent": 0, "packing": 99}, "nominal_atomic_percent": {"N": 30.0, "Si": 70.0}, "method": "One cell of this glass, which learned potentials quenched from the melt and DFT then relaxed. One cell's values scatter about the glass's. Springs hindered gas molecules from forming while it was hot, and where there is Si they also hinder any O from bonding to C or H. The density is an input. So fast a quench leaves far more dangling bonds than a real film has, and the composition may really crystallise or unmix. VASP then calculated the cells in r²SCAN+rVV10 at one k-point, without spin. A cell counts as relaxed if no force is over 0.15 eV/Å. A learned potential proposes how the ions follow a strain or a field, and directions in which it slides are pinned. That can leave one cell's modulus a fifth too high. The moduli are Voigt's averages, an upper bound. Neighbours are counted within 0.4 Å of the sum of their covalent radii but not across four-membered rings, and their means are over the atoms other than hydrogen. The mean bond length averages each kind of bond's median, and leaves out bonds to hydrogen. The formation energy is from the elements' crystals and molecules, whose runs had their own cutoff and k-meshes, with no correction. The electrons' responses are plain r²SCAN's. The spectrum is of independent electrons on a finer mesh, with the empty bands raised by HSE06's shift. The index is at 633 nm, from ε∞ in a finite field, with that spectrum's dispersion. A defect's absorption can pull a cell's index below √ε∞.", "check_against_measurements": {"summary": "Against measurements on deposited films, at their measured densities, this method's mean error, and its root-mean-square error in a change, were: Young's modulus 15% high and 31% (9 cases, and 4 with no value); index 31% high and 76% (10 cases, and 7 with no value); dielectric constant κ 4% low and 23% (13 cases, and 1 with no value). Over amorphous materials of all sorts, they were 1% high and 2% for 50 bond lengths, and 1% high and 13% for 53 coordination numbers. The index did no better than predicting no change. No formation energy or thermal conductivity was compared.", "properties": {"Young's modulus": {"bar": "missed, with an error in a change of 31%, against a bar of 22% and 143% for predicting no change", "least_change_taken_as_resolved": "37%"}, "dielectric constant κ": {"bar": "missed, with an error in a change of 23%, against a bar of 15% and 40% for predicting no change", "least_change_taken_as_resolved": "27%"}, "mean bond length": {"bar": "missed, with an error in a change of 2.7% among films, against a bar of 2% and 22% for predicting no change", "least_change_taken_as_resolved": "4%"}, "mean coordination number": {"bar": "missed, with an error in a change of 13% (15% among films), against a bar of 10% and 69% for predicting no change", "least_change_taken_as_resolved": "17%"}}, "failed": {"refractive index": "an error in a change of 76%, against a bar of 3.5% and 18% for predicting no change"}}, "atoms_in_the_cell": {"N": 30, "Si": 70}, "density_g_per_cm3": 2.581, "youngs_modulus_gpa": 155.598, "mean_coordination": 3.74, "mean_bond_length_angstrom": 2.07, "formation_energy_ev_per_atom": -0.344, "pressure_gpa": -1.192, "bulk_modulus_gpa": 107.397, "shear_modulus_gpa": 61.817, "electronic_dielectric_constant": 11.603, "hse06_gap_between_levels_at_gamma_ev": 0.846, "failures": [], "structure_from_the_learned_potential": {"cubic_cell_side_angstrom": 11.536, "positions_angstrom": {"N": [[4.321, 2.279, 6.279], [5.137, 2.072, 9.17], [1.022, 10.911, 9.527], [7.437, 3.509, 10.004], [10.76, 7.631, 8.186], [8.741, 10.93, 10.787], [7.504, 8.602, 9.519], [10.664, 9.261, 5.944], [3.116, 6.121, 3.859], [1.172, 7.164, 5.934], [2.972, 9.86, 7.686], [6.792, 11.22, 8.701], [9.677, 10.209, 8.395], [0.859, 5.472, 8.155], [3.924, 11.284, 9.931], [0.075, 0.133, 7.032], [7.818, 5.728, 8.25], [2.608, 1.065, 7.849], [11.19, 7.888, 3.536], [4.826, 8.395, 3.778], [2.565, 4.643, 6.052], [5.269, 3.834, 0.28], [3.165, 3.741, 8.41], [4.609, 6.761, 1.573], [2.298, 8.484, 2.759], [0.587, 2.868, 7.683], [10.077, 4.145, 9.283], [4.078, 7.089, 6.237], [10.449, 1.208, 9.394], [8.195, 8.239, 7.003]], "Si": [[9.809, 8.806, 7.371], [5.576, 0.484, 9.752], [3.472, 10.233, 5.98], [8.918, 6.571, 11.166], [4.806, 0.651, 5.756], [1.749, 4.167, 7.538], [1.174, 4.27, 11.356], [5.394, 0.36, 3.522], [6.718, 3.621, 3.325], [6.124, 5.014, 5.116], [3.478, 11.131, 0.112], [9.666, 0.932, 10.93], [5.432, 2.598, 1.542], [9.689, 5.818, 1.676], [10.305, 3.324, 4.991], [10.633, 11.017, 5.689], [6.67, 11.231, 6.913], [2.685, 7.902, 10.714], [1.13, 10.679, 11.291], [2.662, 6.292, 5.529], [2.949, 5.625, 10.811], [9.619, 7.082, 3.649], [4.879, 8.442, 5.483], [0.016, 6.516, 7.083], [4.085, 3.792, 5.424], [0.813, 7.651, 2.244], [8.054, 2.566, 11.367], [8.026, 8.91, 3.762], [6.516, 0.811, 0.412], [10.503, 2.696, 8.42], [1.508, 2.282, 1.085], [11.414, 0.614, 1.098], [9.176, 10.591, 2.67], [8.48, 4.837, 9.591], [8.494, 0.588, 5.845], [1.301, 3.546, 2.984], [0.703, 1.987, 4.599], [7.274, 7.405, 8.22], [5.692, 3.537, 10.077], [8.319, 4.0, 1.62], [4.878, 6.937, 7.818], [7.22, 8.174, 11.205], [0.165, 11.449, 3.495], [3.442, 8.524, 8.658], [0.575, 8.471, 0.034], [1.921, 9.806, 4.021], [7.948, 10.308, 0.687], [8.925, 2.679, 6.747], [7.115, 9.1, 5.913], [7.794, 0.687, 3.615], [4.912, 7.792, 0.178], [9.895, 5.615, 5.546], [7.942, 4.875, 6.654], [0.38, 8.46, 5.021], [5.845, 9.601, 3.069], [4.264, 5.083, 1.071], [10.79, 7.32, 9.953], [11.07, 11.3, 8.64], [0.43, 5.355, 1.777], [3.873, 2.259, 7.984], [11.48, 5.137, 9.638], [3.388, 4.463, 3.242], [5.343, 9.94, 0.847], [2.593, 11.178, 8.783], [1.182, 1.447, 6.887], [8.156, 10.252, 9.304], [8.948, 2.627, 3.264], [3.72, 7.434, 2.922], [3.559, 1.257, 1.779], [4.227, 4.99, 9.039]]}}, "structure_relaxed_by_dft": {"cubic_cell_side_angstrom": 11.536, "positions_angstrom": {"N": [[4.321, 2.297, 6.261], [5.152, 2.087, 9.169], [1.106, 10.854, 9.532], [7.444, 3.569, 10.031], [10.707, 7.596, 8.219], [8.747, 10.937, 10.87], [7.445, 8.556, 9.51], [10.643, 9.265, 5.987], [3.086, 6.152, 3.895], [1.032, 7.127, 5.927], [2.993, 9.875, 7.56], [6.814, 11.213, 8.776], [9.694, 10.168, 8.493], [0.795, 5.443, 8.178], [4.007, 11.226, 9.916], [0.085, 0.104, 7.064], [7.951, 5.739, 8.275], [2.64, 1.037, 7.875], [11.173, 7.889, 3.525], [4.82, 8.307, 3.787], [2.536, 4.674, 6.076], [5.202, 3.91, 0.268], [3.174, 3.733, 8.382], [4.355, 6.857, 1.498], [2.236, 8.548, 2.791], [0.607, 2.832, 7.722], [10.106, 4.098, 9.4], [3.729, 7.365, 6.423], [10.522, 1.17, 9.433], [8.2, 8.252, 6.995]], "Si": [[9.796, 8.809, 7.407], [5.607, 0.519, 9.772], [3.415, 10.366, 5.881], [8.853, 6.606, 11.231], [4.818, 0.676, 5.748], [1.73, 4.161, 7.558], [1.326, 4.277, 11.37], [5.449, 0.206, 3.524], [6.671, 3.999, 3.352], [6.006, 5.208, 5.459], [3.701, 10.889, 0.079], [9.729, 0.925, 10.964], [5.474, 2.786, 1.614], [9.728, 5.797, 1.689], [10.318, 3.324, 5.037], [10.623, 11.017, 5.718], [6.66, 11.242, 6.987], [2.543, 7.882, 10.282], [1.231, 10.63, 11.306], [2.523, 6.316, 5.529], [3.004, 5.676, 10.599], [9.617, 7.064, 3.664], [4.805, 8.558, 5.477], [11.449, 6.46, 7.104], [4.063, 3.834, 5.458], [0.798, 7.655, 2.232], [8.136, 2.623, 11.357], [8.049, 8.876, 3.826], [6.521, 1.076, 0.411], [10.534, 2.66, 8.478], [1.694, 2.221, 1.05], [0.015, 0.627, 1.055], [9.18, 10.592, 2.752], [8.528, 4.86, 9.641], [8.489, 0.575, 5.943], [1.364, 3.49, 2.948], [0.708, 2.007, 4.597], [7.321, 7.378, 8.183], [5.697, 3.575, 10.074], [8.357, 4.002, 1.665], [5.169, 6.688, 7.434], [6.864, 7.899, 11.035], [0.077, 11.495, 3.496], [3.485, 8.299, 8.102], [0.617, 8.431, 11.517], [1.841, 9.863, 4.034], [7.855, 10.788, 0.843], [8.969, 2.662, 6.799], [7.095, 9.141, 5.962], [7.794, 0.675, 3.71], [4.573, 7.563, 11.437], [9.847, 5.586, 5.545], [7.946, 4.808, 6.717], [0.327, 8.472, 5.03], [5.935, 9.392, 3.022], [4.173, 5.162, 0.991], [10.721, 7.331, 9.986], [11.124, 11.252, 8.683], [0.5, 5.345, 1.778], [3.878, 2.245, 7.983], [11.491, 5.125, 9.714], [3.402, 4.499, 3.24], [5.762, 9.625, 0.752], [2.667, 11.106, 8.76], [1.203, 1.416, 6.902], [8.164, 10.225, 9.401], [8.675, 2.763, 3.521], [3.618, 7.486, 2.933], [3.856, 1.151, 1.712], [4.313, 4.99, 8.878]]}}, "run_times": ["melt and quenches on learned NEPs in LAMMPS, and an anneal on PET-MAD-S 1.6, 6 runs (100 atoms): 3,439 to 4,794 s each on 4 vCPUs (AMD EPYC).", "r²SCAN+rVV10 relaxation in VASP, 6 runs (100 atoms): 400 to 942 s each on 16 vCPUs (AMD EPYC, Intel Xeon).", "r²SCAN response to a field in VASP, with no result, 2 runs: 98 to 5,047 s each on 16 vCPUs (AMD EPYC).", "r²SCAN+rVV10 elastic constants in VASP, 6 runs (100 atoms): 523 to 1,063 s each on 16 vCPUs (AMD EPYC, Intel Xeon).", "HSE06 levels in VASP, 4 runs (100 atoms): 92 to 180 s each on 16 vCPUs (AMD EPYC, Intel Xeon).", "r²SCAN optical spectrum in VASP, 4 runs (100 atoms): 434 to 617 s each on 16 vCPUs (AMD EPYC, Intel Xeon).", "r²SCAN response to a field in VASP, 2 runs (100 atoms): 1,940 to 2,856 s each on 16 vCPUs (AMD EPYC).", "r²SCAN+rVV10 force constants in VASP, 2 runs (100 atoms): 520 to 660 s each on 16 vCPUs (AMD EPYC).", "a step, with no result: 9,514 s on 16 vCPUs (AMD EPYC)."]}